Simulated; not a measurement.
{"formula": "Li2CdZrF8", "space_group": "I-4", "property": "refractive index and optical absorption", "method": {"name": "r²SCAN by independent particles, moved to HSE06's gap, without excitons, local fields, phonons or spin–orbit coupling", "program": "dft", "known_error": "In our tests on 54 crystals with direct gaps over 1.2 eV, it missed the refractive index measured below the gap by 3% on average, while Abbe numbers were about a quarter too high, and absorption near the edge was often only half the measured."}, "notes": ["The onsets rest on HSE06's gap, which is too narrow in such halides, and leave out excitons, which lower a real edge and so take back part of that error. In our tests on five, that gap lay from 1.5 eV under the measured edge of absorption to 0.3 above it.", "Coordinates of k are in the reciprocal axes of the conventional cell.", "The remaining notes are on the crystal's structure and ground state.", "The gap of a halide in r²SCAN is typically 25 to 35% too narrow, by our tests."], "structure": {"cell": {"a": 5.084, "c": 10.509}, "sites": [["Li", "2a", 0, 0, 0], ["Li", "2c", 0, 0.5, 0.25], ["Cd", "2b", 0, 0, 0.5], ["Zr", "2d", 0, 0.5, 0.75], ["F", "8g", 0.1515, 0.287, 0.912], ["F", "8g", 0.1847, 0.7833, 0.3212]], "relaxed_in": "r²SCAN", "starting_structure": "a calculated one, made by putting other elements into a structure from the Materials Project or the Crystallography Open Database and relaxing it with the learned potential PET-OMat"}, "values": {"refractive_index_at_long_wavelengths": 1.53, "electronic_permittivity": 2.33, "refractive_index_at_589_nm": 1.53, "refractive_index_at_589_nm_by_polarisation": {"across c": 1.53, "along c": 1.54}, "birefringence_at_long_wavelengths": 0.012, "birefringence_at_589_nm": 0.013, "abbe_number": 85, "onset_of_direct_absorption_at_1_per_μm_eV": 8.29, "onset_above_band_gap_eV": 0.03, "onset_of_direct_absorption_at_10_per_μm_eV": 8.65, "direct_absorption_at_589_nm_per_μm": 0, "efficiency_of_an_ideal_solar_cell_0.5_μm_thick_by_direct_absorption_percent": 0.0}, "ground_state": {"method": "r²SCAN", "program": "dft", "energy_above_hull_meV_per_atom": 0, "magnetic_order": "none"}, "notes_on_the_results": {"notes": ["Every transition is moved up by 1.58 eV, which makes the least direct gap 8.28 eV, as in HSE06. That is also its band gap, to within 0.02 eV.", "The transition across r²SCAN's least direct gap, at the zone-boundary point k = (0, 0, 1), is weak: its Kane energy 2|p|²/m is 0.18 eV, as a mean over polarisations (0.27 across c and 0.00 along c). That is summed over the 2 transitions within about 0.03 eV of the lowest. The first transition at that point whose mean Kane energy is 1 eV or more lies 2.18 eV higher.", "Some polarisation reaches 1 per μm at 8.28 eV, and at 8.38 eV all of them do, a spread of 0.10 eV. By axis, it is first reached at 8.28 eV across c and 8.38 eV along c.", "Up to 15 eV, the mean ε₂, smoothed by 0.1 eV, has peaks of 2.3 at 10.6 eV, 2.9 at 11.5 eV and 3.1 at 12.6 eV."]}, "run_times": {"this_property": ["HSE06 single point with band energies (12 atoms, 4×4×4 k-mesh, bands at 2 k-points): 10 s on 16 vCPUs (AMD EPYC).", "r²SCAN single point with independent-particle optics (12 atoms, 128 k-points, 88 bands, k·p interpolation between the k-points): 33 s on 4 vCPUs (Intel Xeon).", "r²SCAN single point with independent-particle optics (12 atoms, 128 k-points, 1 k-point for the optics, 30 empty bands): 15 s on 4 vCPUs (Intel Xeon).", "Together these used 5.9 vCPU-minutes."]}}